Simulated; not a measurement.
{"formula": "Co(VO)2(PO4)2", "space_group": "P2_1/c", "property": "altermagnetism and spin splitting", "method": {"name": "r²SCAN+U (U = 2.3 eV on Co and 1 eV on V)", "program": "dft", "known_error": "Its classing of a given order agreed with a second analysis for all 137 antiferromagnets in our tests, so it is as sure as the calculated order and structure."}, "notes": ["The remaining notes are on the crystal's structure and ground state.", "In our tests on oxides, the gap in r²SCAN with a U missed measured ones by 0.5 eV on average, and was about as often too wide as too narrow.", "r²SCAN+U can choose the wrong magnetic order, or give one to a crystal that really has none."], "values": {"is_altermagnet": false, "largest_spin_moment_within_a_sphere_μB": 2.6, "best_other_order_less_best_altermagnet_meV_per_magnetic_atom": -5.6}, "structure": {"cell": {"a": 7.289, "b": 7.304, "c": 7.356, "beta": 119.97}, "sites": [["Co", "2a", 0, 0, 0], ["V", "4e", 0.2623, 0.2228, 0.4611], ["P", "4e", 0.252, 0.6234, 0.249], ["O", "4e", 0.0538, 0.7489, 0.1452], ["O", "4e", 0.2274, 0.0027, 0.9058], ["O", "4e", 0.2358, 0.1609, 0.2328], ["O", "4e", 0.2658, 0.5083, 0.0849], ["O", "4e", 0.4406, 0.7512, 0.3601]], "relaxed_in": "r²SCAN+U (U = 2.3 eV on Co and 1 eV on V)", "starting_structure": "a calculated one from the Materials Project"}, "ground_state": {"method": "r²SCAN+U", "program": "dft", "energy_above_hull_meV_per_atom": 0, "magnetic_order": "antiferromagnetic"}, "notes_on_the_results": {"notes": ["In the calculated order, spins are opposed in half of the Co–V pairs at 2.90 Å and in none at 3.37 Å. The real crystal's pattern can be another.", "It isn't an altermagnet, since a translation takes one spin's atoms to the other's, which makes the two spins' bands the same at every k-point. Of the orders that were searched, the best altermagnet lies 5.6 meV per Co or V atom higher. That compares the best order of each sort on the structure and k-points of the search's rougher runs, and so leaves out what each gains by relaxing."]}}